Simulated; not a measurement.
{"formula": "Sc2(SeO3)2(SeO4)", "space_group": "P2_1/c", "property": "band gap under pressure", "method": {"name": "r²SCAN, from cells of slightly less and more volume with the shape and atoms relaxed, at 0 K", "program": "dft", "known_error": "In our tests of r²SCAN on nine mostly stiff crystals without moments, the gap's dE/d ln V was on average 1.0 eV from the measured one and its dE/dP 7 meV per GPa, though a soft crystal's error per GPa can be many times that."}, "notes": ["The remaining notes are on the crystal's structure and ground state.", "The gap in r²SCAN is typically 20 to 30% too narrow, by our tests."], "structure": {"cell": {"a": 6.555, "b": 10.881, "c": 12.775, "beta": 104.01}, "sites": [["Sc", "4e", 0.1991, 0.1602, 0.409], ["Sc", "4e", 0.2688, 0.7093, 0.5368], ["Se", "4e", 0.1397, 0.6478, 0.7794], ["Se", "4e", 0.2869, 0.1039, 0.0454], ["Se", "4e", 0.3207, 0.5304, 0.1491], ["O", "4e", 0.0701, 0.1954, 0.0011], ["O", "4e", 0.0808, 0.2208, 0.7714], ["O", "4e", 0.0896, 0.5089, 0.815], ["O", "4e", 0.1236, 0.6305, 0.0864], ["O", "4e", 0.2294, 0.5282, 0.4784], ["O", "4e", 0.2734, 0.725, 0.8833], ["O", "4e", 0.2901, 0.6357, 0.6934], ["O", "4e", 0.3121, 0.0743, 0.5531], ["O", "4e", 0.4124, 0.1808, 0.9611], ["O", "4e", 0.4913, 0.1319, 0.3688]], "relaxed_in": "r²SCAN", "starting_structure": "a measured one from the Crystallography Open Database"}, "values": {"gap_slope_with_pressure_meV_per_GPa": 29.5, "gap_slope_with_log_volume_eV": -1.45, "least_direct_gap_slope_with_log_volume_eV": -1.55, "hydrostatic_bulk_modulus_GPa": 49.0}, "ground_state": {"method": "r²SCAN", "program": "dft", "energy_above_hull_meV_per_atom": 0, "band_gap_eV": 4.48, "magnetic_order": "none"}, "notes_on_the_results": {"notes": ["With 2% less and more volume (steps of 0.02 in ln V), and the shape and atoms relaxed, the pressure changes by +1.00 and −0.96 GPa, which is a bulk modulus of 49.0 GPa. Each 1% of volume changes a by 0.27%, b by 0.14% and c by 0.55%, and the angles too.", "The r²SCAN gap changes by +27 meV when squeezed and by −31 meV when stretched, so dE/d ln V is −1.45 eV and dE/dP is 29.5 meV per GPa.", "The least direct gap changes by +29 meV when squeezed and by −33 meV when stretched, so its dE/d ln V is −1.55 eV and its dE/dP is 31.7 meV per GPa."]}, "run_times": {"this_property": ["r²SCAN relaxation in a fixed cell, 7 runs (60 atoms, 54 k-points): from 72 s (4 steps) to 2.3 min (8 steps) on 16 vCPUs, summing to 12 min.", "r²SCAN single point with band energies, 3 runs (60 atoms, 16 k-points): from 25 s (bands at 24 k-points) to 32 s (bands at 25 k-points) on 16 vCPUs (AMD EPYC), summing to 87 s.", "Together these used 3.5 vCPU-hours."]}}